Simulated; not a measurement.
{"formula": "NH4Ho(SO4)2·H2O", "space_group": "P2_1/c", "property": "band gap", "method": {"name": "HSE06, without phonons or spin–orbit coupling", "program": "our DFT code"}, "notes": ["Real 4f levels can lie within the gap, and absorb light below it.", "Coordinates of k are in the reciprocal axes of the conventional cell.", "The remaining notes are on the crystal's structure and ground state.", "Ho is calculated as trivalent, with its 4f electrons held in the core, so their moment and levels are left out. Its PAW file is pslibrary's, regenerated with an added f projector that was set by agreement with VASP."], "structure": {"cell": {"a": 10.159, "b": 8.322, "c": 10.256, "beta": 119.44}, "sites": [["N", "4e", 0.2079, 0.1677, 0.1771], ["H", "4e", 0.1, 0.1722, 0.1607], ["H", "4e", 0.232, 0.0564, 0.1523], ["H", "4e", 0.2173, 0.2485, 0.6097], ["H", "4e", 0.2834, 0.1985, 0.2868], ["H", "4e", 0.3108, 0.5251, 0.4679], ["H", "4e", 0.4374, 0.5609, 0.6283], ["Ho", "4e", 0.2549, 0.6384, 0.0376], ["S", "4e", 0.0589, 0.6365, 0.1832], ["S", "4e", 0.4944, 0.2062, 0.5989], ["O", "4e", 0.0744, 0.7421, 0.5849], ["O", "4e", 0.0795, 0.7132, 0.3219], ["O", "4e", 0.0946, 0.0654, 0.3945], ["O", "4e", 0.1757, 0.5141, 0.2137], ["O", "4e", 0.3329, 0.5869, 0.5569], ["O", "4e", 0.3758, 0.6231, 0.9004], ["O", "4e", 0.4012, 0.0884, 0.626], ["O", "4e", 0.4035, 0.2079, 0.9583], ["O", "4e", 0.4466, 0.6789, 0.2745]], "relaxed_in": "r²SCAN", "starting_structure": "a measured one from the Crystallography Open Database"}, "values": {"band_gap_eV": 7.59, "gap_type": "direct", "valence_top_at": "Γ", "conduction_bottom_at": "Γ", "least_direct_gap_eV": 7.59}, "ground_state": {"method": "r²SCAN", "program": "our DFT code", "energy_above_hull_meV_per_atom": 0, "band_gap_eV": 6.39, "magnetic_order_without_4f_moments": "none"}, "notes_on_the_results": {"notes": ["The valence bands are as high at a point near k = (0.03, 0, 0.17), to within 0.01 eV."], "on_the_method": {"known_error": "In our tests on 19 crystals other than halides to which it gave over 6 eV, HSE06 missed the measured gap, mostly an edge of absorption, by 0.65 eV on average, and was usually too narrow."}}, "run_times": {"this_property": ["Our DFT code, HSE06 single point with band energies (76 atoms, 8 k-points, bands at 5 k-points): 5.1 min on 32 vCPUs (AMD EPYC)."]}}